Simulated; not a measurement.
{"molecule": "MoSCl2", "what": "The cross section and rate for the ionisation of dichlorosulfidomolybdenum by electrons, with its polarisability, in the gas", "formula": "Cl2MoS", "about": "Each species is calculated as one molecule in vacuum, in its lowest form found. Molecules are chosen to fill series, and some have never been made.", "series": ["The ions of MoCl2X (X doubly bound), in the gas", "The ions of MoSClₙ, in the gas"], "method": {"structure": "The lowest form found of the neutral, a triplet, from starts that the learned potential OrbMol-v2 proposed. It was relaxed in ωB97X-D3(BJ), in PySCF.", "cross_section": "The binary-encounter-Bethe (BEB) model of Kim and Rudd (Phys. Rev. A 50, 3954), a formula with no fitted constant, on the binding and kinetic energies of Hartree–Fock orbitals from PySCF 2.15.1. Those are in def2-TZVP. The level with the largest share (84%) of the orbital that ωB97X-D3(BJ)'s ion lacks is moved to ωB97M-V's vertical ionisation energy, as is any that lies above that, and the others keep Hartree–Fock's energies, which are often too deep. The rates depend strongly on those levels, so they're rougher than the peak. It's the total over all the ions that a collision gives, but leaves out excitation followed by autoionisation. Orbitals of like energies are listed together. Atoms beyond Ne have that basis uncontracted, and SBKJC core potentials, after Huo and Kim (Chem. Phys. Lett. 319, 576). Ionisation from those cores is left out.", "on_G₀W₀'s_levels": "The same sum, on ωB97X-D3(BJ)'s orbitals in that basis, with their binding energies from PySCF's G₀W₀ (density-fitted, by analytic continuation), and with no level moved. Each estimates a band of the photoelectron spectrum, without spin–orbit coupling, though beyond about 20 eV a real band often breaks up into satellites. Levels that DFT puts deeper than 40 eV only keep DFT's energies, and are marked so. A level's make-up is Löwdin's, in the free atoms' orbitals. Each spin has levels of its own, which only roughly stand for the ion's multiplets.", "dipole_and_polarisability": "ωB97M-V without its VV10 term, in PySCF, with all electrons in x2c-TZVPPall and diffuse functions. The polarisability is the electronic part alone, from the dipole in small static fields."}, "checks_against_measurements": ["On 1 measured peak cross section of a transition metal's compound, BEB on Hartree–Fock's levels is off by 0.30 Å² (2.0%), but that is too few to judge. BEB on G₀W₀'s levels is off by 9.7%.", "The rates, and the cross sections away from the peak, aren't checked.", "On 23 measured first photoelectron bands of transition metals' compounds (mostly closed shells), G₀W₀ is off by a mean of 0.25 eV (2.6%) and at most 0.7 eV, which passes the limit of 5% that was set beforehand. Their deeper levels aren't checked.", "On 16 measured polarisabilities (of hydrides, halides, three metallocenes and OsO4), ωB97M-V is off by a mean of 0.31 Å³ (3.6%), which passes the limit of 6% that was set beforehand, as do its trends. It had no case like this one, so this counts as unchecked."], "doubts": ["Some of these results are doubtful; see the notes after them."], "vertical_ionisation_energy_eV": {"ωB97M-V": 9.08, "PBE0-D3(BJ)": 8.99, "r²SCAN-D4": 8.76, "B2GP-PLYP-D3(BJ)": 8.96, "CCSD(T)": 8.87}, "Hartree–Fock_orbitals_[binding_eV,kinetic_eV,electrons]": [[11.0, 42.6, 1, "moved to the ionisation energy"], [11.1, 22.2, 1], [11.5, 35.7, 1], [12.0, 21.7, 1], [12.3, 33.1, 1], [12.7, 27.8, 1], [12.8, 23.4, 3], [12.9, 22.3, 2], [13.6, 20.1, 1], [13.9, 25.6, 1], [13.9, 31.6, 1], [14.3, 30.2, 1], [14.5, 25.8, 2], [14.9, 30.1, 2], [15.0, 38.3, 1], [24.4, 16.8, 1], [26.9, 15.6, 1], [29.3, 15.7, 4], [49.0, 51.7, 1], [51.1, 49.7, 2], [55.4, 49.6, 3], [82.4, 33.2, 1], [86.2, 32.6, 1]], "BEB_cross_section_Å²": {"10 eV": 0.0635, "12 eV": 0.283, "15 eV": 1.79, "20 eV": 5.27, "30 eV": 9.57, "50 eV": 12.9, "70 eV": 13.5, "100 eV": 13.0, "200 eV": 10.1, "500 eV": 5.88, "1000 eV": 3.54}, "its_peak": {"eV": 70, "Å²": 13.5}, "BEB_rate_coefficient_for_Maxwellian_electrons_m³_per_s": {"kT = 2 eV": {"value": 2.7e-16, "with_the_methods'_highest_and_lowest_ionisation_energies": [2.7e-16, 3e-16]}, "kT = 3 eV": {"value": 2.5e-15, "with_the_methods'_highest_and_lowest_ionisation_energies": [2.5e-15, 2.6e-15]}, "kT = 5 eV": {"value": 1.8e-14, "with_the_methods'_highest_and_lowest_ionisation_energies": [1.8e-14, 1.8e-14]}, "kT = 10 eV": {"value": 9.5e-14, "with_the_methods'_highest_and_lowest_ionisation_energies": [9.5e-14, 9.6e-14]}}, "on_G₀W₀'s_levels": {"G₀W₀_levels_[binding_eV,kinetic_eV,electrons,make-up]": [[9.1, 48.8, 1, "57% Mo 4d, 42% Cl 3p"], [9.8, 40.3, 1, "63% Mo 4d"], [10.9, 22.4, 2, "60% S 3p, 33% Cl 3p"], [11.5, 22.0, 1, "62% S 3p, 24% Cl 3p"], [11.6, 25.9, 1, "49% S 3p, 25% Mo 4d"], [11.8, 27.2, 2, "52% Cl 3p, 38% S 3p"], [12.2, 23.6, 4, "84% Cl 3p"], [12.6, 25.5, 1, "72% Cl 3p, 21% Mo 4d"], [13.0, 26.3, 1, "46% Cl 3p, 25% S 3p"], [13.1, 30.2, 2, "47% Cl 3p, 36% Mo 4d"], [13.6, 28.4, 3, "66% Cl 3p, 25% Mo 4d"], [13.9, 28.8, 1, "73% Cl 3p, 21% Mo 4d"], [21.4, 15.7, 2, "84% S 3s"], [24.9, 15.9, 4, "90% Cl 3s"], [46.2, 50.6, 2, "99% Mo 4p", "DFT's"], [48.1, 49.8, 4, "98% Mo 4p", "DFT's"], [74.7, 33.2, 2, "98% Mo 4s", "DFT's"]], "BEB_cross_section_Å²": {"10 eV": 0.0671, "12 eV": 0.541, "15 eV": 2.94, "20 eV": 6.86, "30 eV": 11.7, "50 eV": 15.1, "70 eV": 15.6, "100 eV": 14.9, "200 eV": 11.5, "500 eV": 6.57, "1000 eV": 3.94}, "its_peak": {"eV": 66, "Å²": 15.6}, "BEB_rate_coefficient_for_Maxwellian_electrons_m³_per_s": {"kT = 2 eV": 4.3e-16, "kT = 3 eV": 3.7e-15, "kT = 5 eV": 2.4e-14, "kT = 10 eV": 1.2e-13}, "agreement": "Its first level, at 9.12 eV, is within 1% of ωB97M-V's vertical ionisation energy. Its peak is 16% above that on Hartree–Fock's levels, and its rate at kT = 3 eV is 45% above theirs."}, "in_ωB97M-V": {"dipole_moment_D": 0.73, "mean_polarisability_Å³": 13.6}, "atoms_in_ωB97X-D3(BJ)_Å": "Mo 0.000 0.000 0.000; S -0.421 0.957 -1.775; Cl -1.606 -0.117 1.574; Cl 2.052 -0.879 0.295", "notes_on_the_results": {"doubts": ["In the reference determinant of B2GP-PLYP-D3(BJ), MoSCl2 is a mixture of spins (⟨S²⟩ is 2.22, against 2.00 for a pure triplet), which makes B2GP-PLYP-D3(BJ) less sure.", "In the reference determinant of B2GP-PLYP-D3(BJ), MoSCl2⁺ at the neutral's structure is a mixture of spins (⟨S²⟩ is 1.14, against 0.75 for a pure doublet), which makes B2GP-PLYP-D3(BJ) less sure."]}, "run_times": ["ωB97X-D3(BJ) relaxations of a neutral species, with its vibrations, and its single points in four functionals and with spin–orbit coupling, and its ions at that structure, its Hartree–Fock orbitals and its dipole in small fields, in PySCF (4 atoms): 775 s on 4 vCPUs (Intel Xeon).", "ωB97X-D3(BJ) single points of a neutral and its cation, with the neutral's Hartree–Fock orbitals and G0W0 levels, in PySCF (4 atoms): 98 s on 4 vCPUs (Intel Xeon)."]}